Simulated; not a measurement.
{"formula": "C16H15N3O2S", "space_group": "P-1", "property": "orbital make-up of the electronic states", "method": {"name": "r²SCAN+rVV10, with Löwdin's projections of the states", "program": "our DFT code", "known_error": "In our tests on 61 crystals, our DFT code and VASP agreed within 0.05 eV on a centre and 1 point on a share nine times in ten, but another choice of orbitals often changes a share by 10 to 60% of itself, and typically moves a centre by 0.1 eV, or by 0.3 for an early metal's d and 0.7 for a metal's p."}, "notes": ["Our DFT code projects the states on free atoms' orbitals, made orthogonal by Löwdin's method, and our own script averages over energy, so counts and shares are approximate.", "A shell's centre is the mean energy of the middle 80% of its filled states, over all its element's atoms, and its marks are the means around their 10% and 90% points. Its count includes its share of the bonds, so a formally empty shell has one too.", "Energies are from the valence-band top, and states are counted down to −12 eV. A shell may have gaps between its marks, so its centre is a mean and needn't be a level. Weight in a distant band can pull a mark far out, and the centre too.", "The shares of the highest filled and the lowest empty state are means over any states that are degenerate with them. Those within 0.3 eV can differ, since a flatter band nearby can outweigh that state.", "The rest of the states lies in shells that aren't named, such as most elements' outer s, or in no orbital, as between the atoms.", "The remaining notes are on the crystal's structure and ground state.", "In a crystal of molecules, the gap in r²SCAN+rVV10 was typically 35 to 45% narrower than by G₀W₀ in our tests."], "caution": "Some of these results are doubtful; see the notes after them.", "values": {"filled_shells": {"C 2p": {"electrons_per_atom": 2.9, "centre_eV": -4.13, "lower_mark_eV": -8.9, "upper_mark_eV": -0.5}, "H 1s": {"electrons_per_atom": 0.7, "centre_eV": -5.07, "lower_mark_eV": -9.3, "upper_mark_eV": -2.3}, "O 2p": {"electrons_per_atom": 4.8, "centre_eV": -3.05, "lower_mark_eV": -6.5, "upper_mark_eV": -1.4}, "N 2p": {"electrons_per_atom": 3.1, "centre_eV": -4.16, "lower_mark_eV": -9.7, "upper_mark_eV": -1.1}, "S 3p": {"electrons_per_atom": 1.7, "centre_eV": -7.04, "lower_mark_eV": -10.6, "upper_mark_eV": -4.4}}, "shares_within_0.3_eV_of_the_valence_band_top_percent": {"C 2p": 94, "N 2p": 2, "H 1s": 2, "O 2p": 1, "the rest": 1}, "shares_within_0.3_eV_of_the_conduction_band_bottom_percent": {"C 2p": 72, "N 2p": 7, "S 3p": 5, "H 1s": 3, "O 2p": 3, "the rest": 10}, "shares_of_the_highest_filled_state_percent": {"C 2p": 88, "N 2p": 5, "O 2p": 4, "H 1s": 2, "the rest": 1}, "shares_of_the_lowest_empty_state_percent": {"C 2p": 76, "S 3p": 5, "H 1s": 4, "O 2p": 3, "N 2p": 3, "the rest": 9}}, "structure": {"cell": {"a": 5.735, "b": 11.088, "c": 11.764, "alpha": 80.81, "beta": 76.56, "gamma": 86.08}, "sites": [["C", "2i", 0.0066, 0.3976, 0.3281], ["C", "2i", 0.0507, 0.71, 0.1151], ["C", "2i", 0.0798, 0.7474, -0.0054], ["C", "2i", 0.0928, 0.279, 0.063], ["C", "2i", 0.1499, 0.3548, 0.8207], ["C", "2i", 0.1828, 0.3904, 0.6891], ["C", "2i", 0.1988, 0.088, 0.5796], ["C", "2i", 0.2151, 0.3551, 0.3623], ["C", "2i", 0.2129, 0.0513, 0.6963], ["C", "2i", 0.2905, 0.3459, 1.0002], ["C", "2i", 0.3185, 0.3842, 0.8792], ["C", "2i", 0.3804, 0.1575, 0.5034], ["C", "2i", 0.4048, 0.0842, 0.7381], ["C", "2i", 0.416, 0.8457, 0.3404], ["C", "2i", 0.4254, 0.8091, 0.4574], ["C", "2i", 0.4235, 0.0433, 0.8632], ["H", "2i", 0.0484, 0.0626, 0.5485], ["H", "2i", 0.073, 0.2457, 0.1562], ["H", "2i", 0.1267, 0.6451, 0.7022], ["H", "2i", 0.0735, -0.0049, 0.7549], ["H", "2i", 0.1842, 0.7312, 0.1604], ["H", "2i", 0.1552, 0.3129, 0.6477], ["H", "2i", 0.2362, 0.7971, 0.9445], ["H", "2i", 0.2499, 0.0183, 0.9204], ["H", "2i", 0.2662, 0.819, 0.3093], ["H", "2i", 0.2856, 0.7544, 0.5169], ["H", "2i", 0.3595, 0.426, 0.6479], ["H", "2i", 0.4244, 0.3676, 0.045], ["H", "2i", 0.4731, 0.4359, 0.8297], ["H", "2i", 0.506, 0.885, 0.1017], ["H", "2i", 0.4535, 0.0365, 0.1326], ["O", "2i", 0.1915, 0.1352, 0.3261], ["O", "2i", 0.406, 0.7718, 0.7163], ["N", "2i", 0.0053, 0.4837, 0.6597], ["N", "2i", 0.1816, 0.5462, 0.3801], ["N", "2i", 0.3166, 0.4479, 0.3935], ["S", "2i", 0.3561, 0.21, 0.3576]], "relaxed_in": "r²SCAN+rVV10", "starting_structure": "a measured one from the Crystallography Open Database"}, "ground_state": {"method": "r²SCAN+rVV10", "program": "our DFT code", "energy_above_hull_meV_per_atom": 261, "magnetic_order": "none"}, "notes_on_the_results": {"notes": ["What a shell has below the lowest energy that is counted, as in the 2s bands of N, O and F, is left out, so its count can be short. That limit may run through a band here, so the marks and centres of S 3p may depend on it.", "The remaining notes are on the crystal's structure and ground state.", "Its volume ends 6% smaller than in the measured structure from which it began. The calculation leaves out thermal and zero-point expansion."]}, "run_times": {"this_property": ["Our DFT code, r²SCAN+rVV10 single point with density of states (74 atoms, 45 k-points, 250-point k-mesh for the density of states): 6.1 min on 16 vCPUs (Intel Xeon)."]}}